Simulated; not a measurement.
{"formula": "Zn2Sn2Sb3As", "space_group": "C2", "property": "refractive index and optical absorption", "method": {"name": "r²SCAN+rVV10 by independent particles, moved to HSE06's gap, without excitons, local fields, phonons or spin–orbit coupling", "program": "dft"}, "notes": ["The remaining notes are on the crystal's structure and ground state.", "With spin–orbit coupling a gap in r²SCAN+rVV10 is usually too narrow, so it needn't be nearer the real one than the gap without."], "caution": "Some of these results are doubtful; see the notes after them.", "values": {"refractive_index_at_589_nm": null, "onset_of_direct_absorption_at_1_per_μm_eV": null}, "structure": {"cell": {"a": 13.812, "b": 6.175, "c": 6.168, "beta": 116.41}, "sites": [["Zn", "4c", 0.1188, 0, 0.8542], ["Sn", "4c", 0.1221, 0.5257, 0.3825], ["Sb", "2a", 0, 0.2393, 0], ["Sb", "4c", 0.2496, 0.2633, 0.7793], ["As", "2b", 0, 0.7845, 0.5]], "relaxed_in": "r²SCAN+rVV10", "starting_structure": "a calculated one from the Open Quantum Materials Database"}, "ground_state": {"method": "r²SCAN+rVV10", "program": "dft", "energy_above_hull_meV_per_atom": 11, "magnetic_order": "none"}, "notes_on_the_results": {"notes": ["The unshifted direct gap is under 0.15 eV. The dipoles grow as one over that gap, and a shift doesn't shrink them, so the absorption near the edge can be far too high. So none of the figures in these notes is given as a value.", "Optical spectrum by independent particles, in the DFT code with r²SCAN+rVV10, without excitons, local fields, phonons or spin–orbit coupling. Every transition is moved up by 0.33 eV, which makes the least direct gap 0.47 eV, as in HSE06. That is also its band gap.", "The transition across r²SCAN+rVV10's least direct gap, at Γ, is allowed: its Kane energy 2|p|²/m is 4.95 eV, as a mean over polarisations. Another strong one lies only 0.08 eV higher, and isn't counted.", "Averaged over polarisations, absorption reaches 1 per μm (10⁴ cm⁻¹) at 0.60 eV, which is 0.12 eV above the band gap of 0.47 eV, and 10 per μm at 1.62 eV. At 589 nm (2.10 eV) it is 42 per μm.", "Some polarisation reaches 1 per μm at 0.51 eV, and at 0.72 eV all of them do, a spread of 0.21 eV. The first polarisation lies at 18° from a and the last at 45° from c, 89° apart.", "Up to 7 eV, the mean ε₂ has peaks of 16 at 2.0 eV and 19 at 4.2 eV.", "With the ions held, the mean permittivity is 15.32 in the static limit, for a long-wave index of 3.91 and a birefringence of 0.281. At 589 nm the mean refractive index is 4.05 (3.79 at 3° from a, 4.09 along b and 4.25 nearly perpendicular to the ab plane), with a birefringence of 0.460. That photon's energy lies above the direct gap, so the index there is the real part of a complex one, and can change fast with the wavelength. The mean index doesn't rise from 656 nm to 486, where it is 4.77 and 3.55, so it has no Abbe number.", "Sunlight (AM1.5G) offers 66.8 mA/cm² above the band gap of 0.47 eV, of which a film 500 nm thick on a mirror, with no reflection at its front, absorbs 62.0. With only the radiative loss of a perfect absorber with that gap, the film's efficiency would be 12.3%.", "The shift exceeds the gap that it corrects, so the strength of the absorption near the edge is uncertain. If p, d or f levels of Sb form a band edge, spin–orbit coupling mixes them, which can shrink the spread between polarisations.", "The remaining notes are on the crystal's structure and ground state.", "In r²SCAN+rVV10, a gap as narrow as this crystal's is often half the real one, or less."], "on_the_method": {"known_error": "Our tests don't cover a spectrum that fails its checks."}}, "run_times": {"this_property": ["HSE06 single point with band energies, 2 runs (8 atoms, 75 k-points): 2.2 min (bands at 3 k-points) and 2.5 min (bands at 5 k-points) on 16 vCPUs (AMD EPYC).", "r²SCAN+rVV10 single point with independent-particle optics, 2 runs (8 atoms, 128 k-points): 34 s (1 k-point for the optics, 11 empty bands) and 12 min (42 empty bands) on 4 vCPUs (AMD EPYC).", "Together these used 2.1 vCPU-hours."]}}